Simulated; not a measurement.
{"fragment": "Ni(CH2CHCH2)Cp", "formula": "NiC8H10", "covered_by": "N(CH3)2*, 3 in the cell, or 2.6 a nm²", "abbreviations": {"Cp": "cyclopentadienyl, C5H5"}, "face": "NiSi(111)", "about": "Part of a network of reactions for the thermal atomic layer deposition of NiSi on itself. The slab was cut from the crystal at rev-vdW-DF2's lattice (a = 5.156, b = 3.364, c = 5.600 Å), and is 8.2 Å thick, with its lowest 57% of atoms held and Ni and Si outermost. In rev-vdW-DF2 it had the lowest surface energy, by only 1 to 3%, of 39 endings of 9 low-index faces that aren't polar, each in its smallest cell, at chemical potentials midway between those of the film's equilibria with its two neighbouring solids. In rev-vdW-DF2's tests of this slab with Cl, CO and an adatom, a finer k-mesh than the energies' moved an energy of adsorption by up to 0.01 eV (0.8%), a wider cell (where the site was the same) by 0.009 eV (0.7%), and more held layers by 0.03 eV (2.3%), where the percentages are of those energies' mean size.", "method": "Plane-wave PAW DFT in our DFT code. rev-vdW-DF2 made the structures and vibrations, from starts that learned potentials proposed, and r²SCAN+rVV10, optB88-vdW and RPBE are single points on those structures. optB88-vdW is close kin to rev-vdW-DF2, so their agreement shows little. RPBE has no dispersion, so it binds large fragments too weakly, to the slab and to each other. A star marks what is adsorbed. Energies are electronic, with no zero-point energy unless they say so. PET-MAD ran with D3 dispersion. The slab is Ni42Si48, with its lowest 51 atoms held, in a cell of 1.16 nm² by 30 Å, with a dipole correction. Its k-mesh is 2×2 shifted for structures and 3×3 shifted for energies, which are extrapolated from a Gaussian smearing of 0.2 eV. Each energy had a search for lower electronic states. rev-vdW-DF2's also tested for a magnet, and the other methods have spin only where it found one. In a bond or a structure the slab's atoms are marked (s) and the layer's (l), and z is from the slab's highest atom under the layer alone. Atoms count as bonded within 1.22 times the sum of their covalent radii plus 0.1 Å, and hollows of different stacking aren't told apart. Wavenumbers are with the slab held still, so by the reduced mass the stretch of a bond to one of its atoms is too low, by up to about half where that atom is much the lighter. The layer is held still too, so the stretch of a heavy atom's bond to one of its light atoms can be several times too low. The layer's copies are spectators, and whatever the equation names is added to them. Every structure has that same count, which stay whole on the slab but are arranged anew, and its energy is taken against the layer alone, as its own search arranged it, which needn't be the lowest way. What is added can squeeze the spectators into the rest of a small cell, which can cost more than on a wide face at this coverage. Only a metal atom that is added, bare or in a complex, may bond to spectators, and not if one of its ligands is their like. Any other bond to one counts as another species, and so as another step. Whether such a layer would form, or last at a process's temperature, isn't tested here.", "the_layer_alone_in_rev-vdW-DF2": {"copies_by_their_bonds": {"N to 1 Si": 3}}, "known_errors": ["Against 9 binding energies of H, O and small molecules on Ru, Rh and Ir, derived from measurements, the mean absolute error was 0.33 eV (29% of the mean size) in rev-vdW-DF2, 0.49 (43%) in r²SCAN+rVV10, 0.33 (29%) in optB88-vdW and 0.29 (25%) in RPBE. In rev-vdW-DF2, all of them were too strong. RPBE's error is mostly that of NH₃ and two alkanes, which it binds too weakly or not at all. In rev-vdW-DF2, 7 differences between them of over 0.2 eV (0.61 on average) were 25% off, and 100% had the right sign. So rev-vdW-DF2 missed our pass mark (0.2 eV and 25%, with differences under 50% off and 85% right in sign). Trends between faces are barely tested. No measured case had a halogen, a precursor or a large ligand, or was on Mo or a compound.", "In all 26 whole reactions that were checked against tabulated enthalpies (of metal halides, carbonyls and RuO₄), all four methods put the way from the gaseous precursor to the film too far uphill, by a mean 1.6 to 1.9 eV a molecule (47% to 57% of the mean size). Their spread doesn't show this error, and how it's shared among the steps is unknown.", "That check is of clean faces. Among spectators only two values were checked, water's binding among O on Ru and CO's barrier to burning among O on Rh (with 0.44 of a layer, against the measured 0.5), and the mean absolute error was 0.18 eV (20% of the mean size) in rev-vdW-DF2, 0.33 (37%) in r²SCAN+rVV10, 0.18 (21%) in optB88-vdW and 0.27 (30%) in RPBE. These are too few for a pass.", "A lower arrangement may exist. A fragment that is no step's reactant has seldom had such a start.", "Of 161 random states and tops on covered faces, a search twice as long from another seed found one lower by over 0.1 eV for 29 (18%), by 1.12 eV at most, and only a higher one for 25. It found one for 1 of the 2 that had none.", "In 14 random cases with no spin in the narrower cells, VASP's r²SCAN+rVV10 gave the saddles' heights over their two ends within 0.008 eV of this program's on average (1.0% of their mean size), and 0.04 eV at worst."], "search": "The learned potential PET-MAD relaxed 56 starts, and then 64 changes to the lowest. The starts brought the free molecule down onto the layer or into a hole in it, or took its poses from the clean face, so a lower form may lie behind a barrier. One more had DFT's state on the clean face, held while the spectators settled. Some were set aside, as it broke up (2 starts); one of the slab's atoms left its site (1 start). Another learned potential relaxed the lowest again. DFT relaxed 8 of the proposed structures. The given state is from one that was taken from the path of a step.", "reaction": "Ni(CH2CHCH2)Cp(g) → Ni(CH2CHCH2)(Cp)*", "its_energy_eV": {"covered": {"rev-vdW-DF2": -1.27, "r²SCAN+rVV10": -1.44, "optB88-vdW": -1.46, "RPBE": 1.04, "range": "2.50 eV, 192% of their mean size (0.19 eV without RPBE)", "signs": "differ, but only by RPBE's"}, "clean": {"rev-vdW-DF2": -1.93, "r²SCAN+rVV10": -2.15, "optB88-vdW": -2.04, "RPBE": -0.57}}, "rise_from_the_clean_face_eV": {"rev-vdW-DF2": 0.65, "r²SCAN+rVV10": 0.7, "optB88-vdW": 0.59, "RPBE": 1.62, "range": "1.03 eV, 116% of their mean size (0.11 eV without RPBE)", "signs": "agree"}, "in_rev-vdW-DF2": {"bonded": "Ni to 3 Si; C to 1 Si", "bonded_on_the_clean_face": "Ni to 1 Si; C to 1 Si", "bonds_to_the_slab_Å": {"Ni1–Si(s)": [2.2, 2.28, 2.72], "C2–Si(s)": [1.94]}, "own_bonds_Å": {"Ni1–C5": 2.09, "C2–C5": 1.48, "Ni1–C7": 2.13, "C5–C7": 1.38, "C10–C12": 1.38, "C12–C14": 1.44, "C14–C16": 1.38, "Ni1–C18": 2.1, "C10–C18": 1.47, "C16–C18": 1.46}, "bader_charge_e": -1.0, "bader_charges_e": {"Ni1": 0.0, "C2": -0.61, "C5": -0.1, "C7": -0.15, "C10": -0.08, "C12": -0.07, "C14": -0.07, "C16": -0.07, "C18": -0.18}, "work_function_eV": {"the_layer_alone": 3.89, "with_it": 4.12}, "to_the_nearest_spectators_Å": ["H3–N(l) 2.14", "H19–N(l) 2.30", "H17–H(l) 2.32"], "structure_Å": "Ni1 0.00 0.00 1.19; C2 1.89 1.87 1.97; H3 1.96 2.96 2.08; H4 2.82 1.40 2.32; C5 0.70 1.32 2.66; H6 0.85 0.70 3.55; C7 -0.59 1.70 2.32; H8 -0.75 2.55 1.65; H9 -1.44 1.42 2.95; C10 1.55 -1.69 2.89; H11 2.37 -1.95 2.22; C12 1.63 -1.39 4.23; H13 2.54 -1.32 4.82; C14 0.29 -1.19 4.73; H15 0.04 -0.95 5.77; C16 -0.61 -1.36 3.70; H17 -1.69 -1.31 3.77; C18 0.14 -1.65 2.48; H19 -0.23 -2.47 1.85; Si(s) -1.51 0.82 -0.30; Si(s) 0.24 -1.48 -0.41; Si(s) 1.83 1.65 0.04; N(l) 1.74 5.06 1.70; N(l) -0.30 -4.77 1.69; H(l) -3.27 -1.45 2.09"}, "notes": ["Ni(CH2CHCH2)(Cp)* is bound differently on the clean face (Ni to 1 Si; C to 1 Si), so the two faces' values are of unlike states."], "run_times": ["a search for a fragment's layers with the learned potential PET-MAD (162 atoms): 6,460 s on 16 vCPUs (AMD EPYC).", "anneals by molecular dynamics, and relaxations with a learned potential, and not DFT (117 atoms): 95 s on one shared H100.", "relaxations with a learned potential, and not DFT, 2 runs (117 to 136 atoms): 2 to 3 s each on one shared H100.", "rev-vdW-DF2 relaxation of a slab in our DFT code, 13 runs (117 to 136 atoms): 111 to 1,615 s each on 16 vCPUs (AMD EPYC, Intel Xeon).", "rev-vdW-DF2 single point on a slab in our DFT code, with a search for lower electronic states, 7 runs (117 to 136 atoms): 73 to 871 s each on 16 vCPUs (AMD EPYC, Intel Xeon).", "a search for a fragment's poses with the learned potential PET-MAD (109 atoms): 1,691 s on 16 vCPUs (AMD EPYC).", "a search for a fragment's poses among spectators with the learned potential PET-MAD (136 atoms): 1,820 s on 16 vCPUs (Intel Xeon).", "a search for spectators' places around a held fragment with the learned potential PET-MAD (136 atoms): 493 s on 16 vCPUs (Intel Xeon).", "r²SCAN+rVV10 single point on a slab in our DFT code, with a search for lower electronic states, 4 runs (117 to 136 atoms): 160 to 279 s each on 16 vCPUs (AMD EPYC, Intel Xeon).", "optB88-vdW single point on a slab in our DFT code, with a search for lower electronic states, 4 runs (117 to 136 atoms): 54 to 125 s each on 16 vCPUs (AMD EPYC, Intel Xeon).", "RPBE single point on a slab in our DFT code, with a search for lower electronic states, 4 runs (117 to 136 atoms): 42 to 79 s each on 16 vCPUs (AMD EPYC).", "rev-vdW-DF2 force constants of an adsorbate by finite differences in our DFT code, 4 runs (136 atoms): 739 to 1,227 s each on 16 vCPUs (Intel Xeon).", "rev-vdW-DF2 relaxation with a molecule's height held in our DFT code, with the learned potential PET-MAD choosing the steps (136 atoms): 928 s on 16 vCPUs (Intel Xeon).", "rev-vdW-DF2 single point on a slab in our DFT code, with a search for lower electronic states (136 atoms): 304 s on 32 vCPUs (Intel Xeon)."]}